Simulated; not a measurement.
{"formula": "CeAg3Cl8", "space_group": "R-3m", "property": "Bader charges", "method": {"name": "r²SCAN+rVV10, with Bader's analysis of the density", "program": "our DFT code", "known_error": "In our tests on over 100 crystals, our DFT code's and VASP's mean charges of an element differed by 0.01 e in the median, and by about 0.3 e at most, in perchlorates, where our DFT code's match a calculation with all the electrons."}, "notes": ["Sites are numbered by element in the order of the structure's list, and are given only where an element's atoms differ by 0.05 e or more.", "A Bader charge is not an oxidation state: in a salt it's usually smaller, and in an alloy it also counts how the atoms share the space.", "Our own script averages the atoms' charges, and gives any maximum of the density on a bond between two like atoms of a non-metal or metalloid to those atoms.", "Electrons between the atoms, as in an electride, count as an atom's unless the density has a maximum there.", "The remaining notes are on the crystal's structure and ground state.", "r²SCAN leaves the 4f electron of trivalent Ce at the Fermi level, which can make an insulator a metal. A partly filled 4f shell has several states in r²SCAN, and a calculation can end in one that is up to 0.1 eV per atom above the lowest.", "Without a U, r²SCAN+rVV10 can turn an insulating oxide or halide with moments into a metal.", "r²SCAN+rVV10 can give a metal moments that are too large, or that the real one lacks, and can choose the wrong order."], "caution": "The crystal's structure or ground state is in some doubt; see the notes after the results.", "structure": {"cell": {"a": 7.779, "c": 17.328}, "sites": [["Ag", "9d", 0.5, 0, 0.5], ["Ce", "3b", 0, 0, 0.5], ["Cl", "6c", 0, 0, 0.2353], ["Cl", "18h", 0.1592, 0.8408, 0.5893]], "relaxed_in": "r²SCAN+rVV10", "starting_structure": "a calculated one from the Alexandria database"}, "values": {"mean_charges_e": {"Ag": 0.72, "Ce": 2.2, "Cl": -0.54}, "charges_of_unlike_sites_e": {"Cl1": -0.48, "Cl2": -0.57}, "mean_basin_volumes_Å3": {"Ag": 18.2, "Ce": 17.5, "Cl": 28.6}}, "ground_state": {"method": "r²SCAN+rVV10", "program": "our DFT code", "energy_above_hull_meV_per_atom": 43, "magnetic_order": "ferromagnetic", "kind_of_order_is_decided_in_this_method": false}, "notes_on_the_results": {"notes": ["The remaining notes are on the crystal's structure and ground state.", "The crystal's relaxation began in space group C2/m with 12 atoms in the primitive cell, and ended within 0.03 Å of the higher symmetry of space group R-3m.", "The magnetic order is undecided, since the lowest states are too close to rank with confidence.", "The ground state's Fermi level lies about 0.1 eV below a gap of about 0.4 eV, with 1 hole between them for every 12 atoms."]}, "run_times": {"this_property": ["Our DFT code, r²SCAN+rVV10 single point with Bader charges (12 atoms, 384 k-points, spin-polarised): 11 min on 16 vCPUs (Intel Xeon)."]}}